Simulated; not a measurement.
{"formula": "WOF4", "space_group": "I4", "property": "point defect", "of": {"defect": "interstitial H"}, "method": {"name": "DD-RSH-CAM supercell at one k-point, with the atoms held where r²SCAN+rVV10 left them after a search in PBEsol, and corrected for its size", "program": "VASP 6.6.1, with our DFT code for the band gap and the permittivities, and pydefect 0.10.1 for the correction"}, "notes": ["Charges from +1 to −1 were calculated, in a supercell of 60 atoms whose images lie 9.8 Å apart. There, at one mean-value k-point, away from Γ, VASP relaxed eleven defect structures with PBEsol, and then, with r²SCAN+rVV10, the best at each charge that the defect held. A relaxation stops, often at its first step in the second functional, once it is predicted to gain under 4 meV more in the first or 8 meV in the second, and that gain is counted. One that runs out of steps may have up to 50 meV left. The size correction (after Kumagai and Oba) uses a static permittivity of 4.0 to 5.6 by axis.", "Only its likeliest places were calculated, so a lower one may have been missed. Only the nearest neighbours are listed, so longer bonds may be left out.", "The remaining notes are on the crystal's structure and ground state.", "In a wide-gap oxide of Ti, V, Nb, Ta, Mo or W, the gap in r²SCAN+rVV10 is typically 0 to 15% below the measured edge of absorption, by our tests.", "With spin–orbit coupling a gap in r²SCAN+rVV10 is usually too narrow, so it needn't be nearer the real one than the gap without."], "caution": "Some of these results are doubtful; see the notes after them.", "values": {"host_band_gap_eV": 9.04, "stable_charges": [1, 0], "further_charges_may_be_stable": true, "transition_levels": [{"charges": "+1/0", "above_valence_band_eV": 6.19, "below_conduction_band_eV": 2.85}]}, "structure": {"cell": {"a": 6.317, "c": 3.955}, "sites": [["W", "2a", 0, 0, 0], ["O", "2a", 0, 0, 0.4346], ["F", "8c", 0.0857, 0.2746, 0.9186]], "relaxed_in": "r²SCAN+rVV10", "starting_structure": "a calculated one from the Materials Project"}, "ground_state": {"method": "r²SCAN+rVV10", "program": "our DFT code", "energy_above_hull_meV_per_atom": 0, "magnetic_order": "none"}, "notes_on_the_results": {"notes": ["VASP then ran DD-RSH-CAM on four of the defect's structures and on the perfect cell, with the atoms held. Those are the states that were stable in r²SCAN or might become so, and the hybrid hasn't tested any other charge. The valence-band top is the perfect cell's highest level, moved by r²SCAN's step from its k-point to the true top, and the gap of 9.0 eV is DD-RSH-CAM's by our DFT code. These values leave out spin–orbit coupling, which narrows the ground state's gap by 0.13 eV. DD-RSH-CAM's share of exact exchange falls from 100% at short range to 37% at long range, which is the inverse of the crystal's electronic permittivity, and is half way between at 0.3 Å. Where a band edge is made of d levels whose shell isn't full, DD-RSH-CAM's gap can be far too wide: by 1 to 3 eV in the monoxides from MnO to NiO (Liu et al., 2020, J. Phys.: Condens. Matter 32, 015502). In our tests it is 0.7 eV too wide in TiO₂, whose shell is empty, and in LiCoO₂, whose cobalt has no moment, it is 6.5 eV where HSE06 gives 4.2.", "As the Fermi level rises through the gap, the defect's charge goes from +1 to 0. (+1/0) lies 6.19 eV above the valence-band top and 2.85 eV below the conduction-band bottom. No negative state was found to be stable in the gap (but no starting structure put a second electron into the first one's distortion).", "Counting from the valence-band top, the study from r²SCAN+rVV10's energies, in HSE06's gap of 6.3 eV, has (+1/0) at 3.93 eV. That puts (+1/0) 2.35 eV below HSE06's conduction-band bottom. That study's energy at a charge of 0 isn't plain r²SCAN's, whose self-interaction tends to spread a carrier. The trapped electron's energy is taken from its orbital, as calculated in the same structure without that carrier.", "At a charge of +1, it has 2 F at 1.11 to 1.22 Å. At a charge of 0, with one unpaired electron and 84% of the atoms' spin on one W, it has 1 F at 0.99 Å.", "At a charge of −1, DD-RSH-CAM leaves a force of 1.6 eV/Å, net of any in the perfect cell, on an atom of a localised state that misses being stable by 0.00 eV, so that state might gain up to some tenths of an eV by relaxing. With self-interaction taken out, the study in r²SCAN traps an electron 2.35 eV from the conduction-band bottom, at a charge of 0. Methods can differ by half an eV or more on such a carrier, even on one structure."], "on_the_method": {"known_error": "This sort of defect wasn't checked systematically, but donors' levels deeper than 0.1 eV were 0.4 eV from measured ones on average, and anion vacancies' 0.2 eV."}}, "run_times": {"this_property": ["Our DFT code, r²SCAN DFPT permittivity and Born charges with their ground state (6 atoms, 108 k-points, further k-points of its own for the field's response): 20 s on 4 vCPUs (AMD EPYC).", "Our DFT code, RPA@r²SCAN dielectric matrix at one q-point with its ground state (6 atoms, 2×2×2 k-mesh, 708 empty bands, 150 eV screening cutoff): 11 s on 4 vCPUs (Intel Xeon).", "Our DFT code, DD-RSH-CAM single point (6 atoms, 81 k-points): 14 s on 16 vCPUs (AMD EPYC).", "Our DFT code, DD-RSH-CAM's screened stand-in single point with band energies (6 atoms, 81 k-points, bands at 5 k-points): 22 s on 16 vCPUs (Intel Xeon).", "Our DFT code, r²SCAN single point, 2 runs (6 atoms): 5 s (108 k-points) and 9 s (500 k-points) on 4 vCPUs (AMD EPYC).", "Our DFT code, r²SCAN single point with band energies, 3 runs (6 atoms, 108 k-points): from 6 s (bands at 59 k-points) to 10 s (bands at 113 k-points) on 4 vCPUs (AMD EPYC), summing to 22 s.", "Our DFT code, HSE06 single point with band energies (6 atoms, 81 k-points, bands at 5 k-points): 18 s on 16 vCPUs (AMD EPYC).", "Our DFT code, r²SCAN single point with band energies (6 atoms, 360 k-points, bands at 4 k-points): 7 s on 4 vCPUs (AMD EPYC).", "Our DFT code, r²SCAN DFPT Γ-point phonons, permittivity and Born charges with their ground state (6 atoms, 108 k-points, further k-points of its own for the field's response): 46 s on 4 vCPUs (Intel Xeon Platinum 8223CL).", "pydefect, finite-size charge corrections, 21 runs: 2 to 4 s each on 4 vCPUs, summing to 50 s.", "Its runs, timed or not, include those on the perfect crystal, and the semilocal search for the defect's structures."]}}